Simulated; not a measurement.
{"step": "Al(CH3)3* → Al(CH3)2* + CH3*", "covered_by": "Cl*, 6 in the cell, or 5.6 a nm²", "face": "Rh(211)", "about": "Part of a network of reactions for the thermal atomic layer deposition of Rh on itself. The slab was cut from the crystal at rev-vdW-DF2's lattice (a = 3.811 Å), and is 8.4 Å thick, with its lowest 50% of atoms held. It has (111) terraces three atoms wide, between (100) steps. In rev-vdW-DF2's tests of this slab with Cl, CO and an adatom, a finer k-mesh than the energies' moved an energy of adsorption by up to 0.02 eV (1.3%), a wider cell (where the site was the same) by 0.006 eV (0.4%), and more held layers by 0.03 eV (1.7%), where the percentages are of those energies' mean size. The clean slab has no moment in rev-vdW-DF2, but r²SCAN+rVV10 has a magnetic state that is 2 meV an atom lower, which isn't used.", "method": "Plane-wave PAW DFT in our DFT code. rev-vdW-DF2 made the structures and vibrations, from starts that learned potentials proposed, and r²SCAN+rVV10, optB88-vdW and RPBE are single points on those structures. optB88-vdW is close kin to rev-vdW-DF2, so their agreement shows little. RPBE has no dispersion, so it binds large fragments too weakly, to the slab and to each other. A star marks what is adsorbed. Energies are electronic, with no zero-point energy unless they say so. PET-MAD ran with D3 dispersion. The slab is Rh72, with its lowest 36 atoms held, in a cell of 1.07 nm² by 25 Å, with a dipole correction. Its k-mesh is 2×2 shifted for structures and 3×3 for energies, which are extrapolated from a Gaussian smearing of 0.2 eV. Each energy had a search for lower electronic states. rev-vdW-DF2's also tested for a magnet, and the other methods have spin only where it found one. In a bond or a structure the slab's atoms are marked (s) and the layer's (l), and z is from the slab's highest atom under the layer alone. Atoms count as bonded within 1.22 times the sum of their covalent radii plus 0.1 Å, and hollows of different stacking aren't told apart. Wavenumbers are with the slab held still, so by the reduced mass the stretch of a bond to one of its atoms is too low, by up to about half where that atom is much the lighter. The layer is held still too, so the stretch of a heavy atom's bond to one of its light atoms can be several times too low. The layer's copies are spectators, and whatever the equation names is added to them. Every structure has that same count, which stay whole on the slab but are arranged anew, and its energy is taken against the layer alone, as its own search arranged it, which needn't be the lowest way. What is added can squeeze the spectators into the rest of a small cell, which can cost more than on a wide face at this coverage. Only a metal atom that is added, bare or in a complex, may bond to spectators, and not if one of its ligands is their like. Any other bond to one counts as another species, and so as another step. Whether such a layer would form, or last at a process's temperature, isn't tested here. Each reactant and product is at its lowest found, in a cell of its own with the whole layer. But Al(CH3)3* was sought by landing the free molecule, so a lower form may lie behind a barrier. A path may pass through such a form, and the values still count from the given one.", "the_layer_alone_in_rev-vdW-DF2": {"copies_by_their_bonds": {"Cl to 3 Rh": 3, "Cl to 2 Rh": 3}}, "search": "The learned potential PET-MAD began 18 scans and 40 guesses with the bonds half made, tried tops in 80 further arrangements of the spectators, and refined the lowest. DFT tried 2 of its lowest paths, and a lower one may exist. Moves between sites, of the spectators too, are taken to be faster than the step.", "known_errors": ["Against 15 barriers of small molecules on Ru, Rh, Ir and NiAl, derived from measurements (three are those of functionals that match molecular beams, one of them RPBE), the mean absolute error was 0.41 eV (46% of the mean size) in rev-vdW-DF2, 0.50 (55%) in r²SCAN+rVV10, 0.35 (39%) in optB88-vdW and 0.16 (18%) in RPBE. On average rev-vdW-DF2 put the 7 from the gas 0.56 eV (77%) too low, the 5 splittings on the surface 0.29 eV (31%) too low and the 3 recombinations 0.28 eV (22%) too high. In rev-vdW-DF2, 29 differences between them of over 0.2 eV (0.87 on average) were 58% off, and 86% had the right sign. So rev-vdW-DF2 missed our pass mark (0.2 eV and 25%, with differences under 50% off and 85% right in sign). RPBE met it. Trends between faces are barely tested. No measured case had a halogen, a precursor or a large ligand, or was on Mo or a silicide.", "In all 26 whole reactions that were checked against tabulated enthalpies (of metal halides, carbonyls and RuO₄), all four methods put the way from the gaseous precursor to the film too far uphill, by a mean 1.6 to 1.9 eV a molecule (47% to 57% of the mean size). Their spread doesn't show this error, and how it's shared among the steps is unknown.", "That check is of clean faces. Among spectators only two values were checked, water's binding among O on Ru and CO's barrier to burning among O on Rh (with 0.44 of a layer, against the measured 0.5), and the mean absolute error was 0.18 eV (20% of the mean size) in rev-vdW-DF2, 0.33 (37%) in r²SCAN+rVV10, 0.18 (21%) in optB88-vdW and 0.27 (30%) in RPBE. These are too few for a pass.", "A lower arrangement may exist. A fragment that is no step's reactant has seldom had such a start.", "Of 161 random states and tops on covered faces, a search twice as long from another seed found one lower by over 0.1 eV for 29 (18%), by 1.12 eV at most, and only a higher one for 25. It found one for 1 of the 2 that had none.", "In 14 random cases with no spin in the narrower cells, VASP's r²SCAN+rVV10 gave the saddles' heights over their two ends within 0.008 eV of this program's on average (1.0% of their mean size), and 0.04 eV at worst."], "outcome": "The top is a saddle that was converged on DFT's forces, with a negative curvature along its mode. DFT relaxations from its two sides gave the structures before and after it. Those could stop at 0.05 eV/Å, so either may be a shelf and no true minimum. The Al–C distance is already 2.78 Å in the minimum before this saddle, as such a bond is stretched in the reactant too.", "top_above_the_reactants_eV": {"covered": {"rev-vdW-DF2": 0.07, "r²SCAN+rVV10": 0.06, "optB88-vdW": 0.07, "RPBE": 0.08, "range": "0.02 eV, of values near zero (0.01 eV without RPBE)"}}, "top_above_the_free_molecule_eV": {"covered": {"rev-vdW-DF2": -1.73, "r²SCAN+rVV10": -2.24, "optB88-vdW": -1.58, "RPBE": 0.4, "range": "2.64 eV, 177% of their mean size (0.66 eV without RPBE)", "signs": "differ, but only by RPBE's"}}, "entrance": "PET-MAD pressed the molecule through the layer onto the slab and lifted it off in several ways, and DFT relaxed only the highest point of the lowest one or two, with the height of its centre held and springs that keep its bonds from stretching far, which can raise it. A point whose layer then moved by over 0.8 Å is passed over, so the easiest way in may be lower. It lay 3.6 Å from the slab, and at -0.26 eV against the free molecule in rev-vdW-DF2. So no clear barrier over the gas was seen, but the potential may hide one further in.", "rates": {"about": "By transition-state theory, at kT/h over the highest in free energy of the top and the two sides, with no tunnelling, diffusion or count of equivalent paths. Where two fragments meet, a constant is per site, and is to be multiplied by both coverages. The adsorbate's atoms vibrate harmonically on a rigid slab, with imaginary modes and those under 50 cm⁻¹ raised to that, which understates the entropy of what is loosely bound. They leave out the layer's own vibrations and the entropy of its arrangements. The products apart have no energy here, so no rise to them is counted.", "°C": [200, 300, 400], "forward": {"rev-vdW-DF2_zero_point_change_to_the_top_eV": -0.01, "rev-vdW-DF2_prefactor_over_the_top_at_300_°C_per_s": "4.0e+12", "log10_rate_constant_per_s": {"rev-vdW-DF2": [12.0, 12.1, 12.2], "r²SCAN+rVV10": [12.1, 12.2, 12.3], "optB88-vdW": [12.0, 12.1, 12.2], "RPBE": [11.8, 12.0, 12.1], "range": [0.3, 0.2, 0.2], "range_without_RPBE": [0.1, 0.1, 0.1]}}, "from_the_gas": {"about": "Of an ideal gas that is trapped at every collision, and then either leaves or takes this step, on 15 sites a nm². It assumes a free way to where the path begins, which may be a ready hole in the layer, so the real chance may be orders of magnitude lower.", "collisions_per_site_and_s_at_10_Pa": [9500.0, 8600.0, 8000.0], "log10_chance_per_collision_if_the_way_in_is_free": {"rev-vdW-DF2": [0.0, 0.0, 0.0], "r²SCAN+rVV10": [0.0, 0.0, 0.0], "optB88-vdW": [0.0, 0.0, 0.0], "RPBE": [-12.0, -11.0, -10.3], "range": [12.0, 11.0, 10.3], "range_without_RPBE": [0.0, 0.0, 0.0]}}}, "in_rev-vdW-DF2": {"apart": {"Al(CH3)3*": "Al to 5 Rh; C to 1 Rh (×3)", "CH3*": "C to 1 Rh"}, "along_the_path": {"before": {"eV_against_the_top_on_the_structures_mesh": 0.0, "parting_Al1–C2_Å": 2.78, "bonded": "Al to 5 Rh; C to 1 Rh (×3)"}, "top": {"eV_against_the_top_on_the_structures_mesh": 0.0, "parting_Al1–C2_Å": 2.97, "bonded": "Al to 5 Rh; C to 1 Rh (×3)"}, "after": {"eV_against_the_top_on_the_structures_mesh": -0.17, "parting_Al1–C2_Å": 3.26, "bonded": "Al to 5 Rh; C to 1 Rh (×3)"}}, "at_the_top": {"bonds_to_the_slab_Å": {"Al1–Rh(s)": [2.43, 2.49, 2.5, 2.53, 2.54], "C2–Rh(s)": [2.1], "C6–Rh(s)": [2.18], "C10–Rh(s)": [2.27]}, "own_bonds_Å": {"Al1–C6": 2.27, "Al1–C10": 2.1}, "bader_charge_e": 1.22, "bader_charges_e": {"Al1": 2.12, "C2": -0.2, "C6": -0.43, "C10": -0.57}, "work_function_eV": {"the_layer_alone": 5.68, "with_it": 5.17}, "wavenumbers_cm-1": "83 100 138 150 156 172 200 207 231 255 288 297 408 444 475 538 614 649 682 689 728 1132 1170 1194 1337 1370 1378 1389 1399 1415 2773 2891 2922 2959 3004 3007 3021 3035 3047", "to_the_nearest_spectators_Å": ["H8–Cl(l) 2.53", "H11–Cl(l) 2.81", "H4–Cl(l) 2.97"], "structure_Å": "Al1 0.00 0.00 0.56; C2 0.36 -2.53 2.08; H3 -0.43 -2.01 2.64; H4 1.36 -2.14 2.34; H5 0.31 -3.60 2.35; C6 -1.77 0.37 1.93; H7 -2.74 0.15 2.39; H8 -1.67 1.46 1.86; H9 -1.03 -0.04 2.65; C10 1.29 1.26 1.65; H11 2.36 1.50 1.77; H12 0.68 2.01 2.17; H13 1.25 0.30 2.23; Rh(s) -0.97 0.92 -1.54; Rh(s) 1.18 -0.82 -1.52; Rh(s) 1.46 1.69 -0.58; Rh(s) -0.13 -2.48 0.05; Rh(s) -2.28 -0.73 0.11; Cl(l) -2.14 3.84 1.15; Cl(l) 5.16 1.73 1.95; Cl(l) 3.95 -1.49 1.04"}}, "notes": ["On the clean face's lowest proposed path DFT found no saddle, as it only falls towards the products, so there is no top to compare.", "In RPBE the reactant lies above the free molecule at this structure, so barriers and rates from that state mean little there."], "doubts": ["Some of these results are doubtful; see the notes after them."], "notes_on_the_results": {"doubts": ["Al(CH3)3* is 0.26 eV higher in rev-vdW-DF2 in the lowest pose found with no bond past the usual limit.", "In rev-vdW-DF2 2 of 6 starts of Al(CH3)3* didn't stay as they were. The lowest of those became Al(CH3)2* + CH3*, 0.25 eV below the given state, which may be short-lived.", "On PET-MAD 13 of 56 starts of Al(CH3)3* broke up, so it may split where it reaches the slab, as most of those starts put it in a ready hole in the layer. Its state is only the lowest that stayed whole.", "In rev-vdW-DF2 3 of 5 starts of Al(CH3)3* on the clean face didn't stay as they were. The lowest of those became Al(CH3)* + 2 CH3*, 1.49 eV below the given state, which may be short-lived.", "On PET-MAD 56 of 112 starts of Al(CH3)3* on the clean face broke up, so it may split as it lands. Its state is only the lowest that stayed whole.", "On a rigid slab the saddle has no imaginary mode, so its lowest one is left out of the rates."]}, "run_times": ["a search for a fragment's layers with the learned potential PET-MAD (90 atoms): 3,252 s on 16 vCPUs (AMD EPYC).", "anneals by molecular dynamics, and relaxations with a learned potential, and not DFT (78 atoms): 102 s on one shared H100.", "relaxations with a learned potential, and not DFT (78 atoms): 1 s on one shared H100.", "rev-vdW-DF2 relaxation of a slab in our DFT code, 5 runs (78 atoms): 85 to 317 s each on 16 vCPUs (AMD EPYC, Intel Xeon).", "rev-vdW-DF2 single point on a slab in our DFT code, with a search for lower electronic states, 3 runs (78 to 91 atoms): 26 to 498 s each on 16 vCPUs (AMD EPYC).", "a search for a fragment's poses with the learned potential PET-MAD (85 atoms): 1,644 s on 16 vCPUs (Intel Xeon).", "a search for a step's saddles with the learned potential PET-MAD, 2 runs (85 to 91 atoms): 1,868 to 3,187 s each on 16 vCPUs (Intel Xeon).", "a search for a fragment's poses among spectators with the learned potential PET-MAD (91 atoms): 684 s on 16 vCPUs (AMD EPYC).", "rev-vdW-DF2 search for a saddle and its ends in our DFT code, with the learned potential PET-MAD choosing the steps, 3 runs (91 atoms): 444 to 2,210 s each on 16 vCPUs (AMD EPYC).", "r²SCAN+rVV10 single point on a slab in our DFT code, with a search for lower electronic states, 2 runs (78 to 91 atoms): 194 to 249 s each on 16 vCPUs (AMD EPYC).", "optB88-vdW single point on a slab in our DFT code, with a search for lower electronic states, 2 runs (78 to 91 atoms): 63 to 74 s each on 16 vCPUs (AMD EPYC).", "RPBE single point on a slab in our DFT code, with a search for lower electronic states, 2 runs (78 to 91 atoms): 60 to 114 s each on 16 vCPUs (AMD EPYC, Intel Xeon).", "rev-vdW-DF2 force constants of an adsorbate by finite differences in our DFT code, 3 runs (91 atoms): 495 to 632 s each on 16 vCPUs (AMD EPYC, Intel Xeon)."]}